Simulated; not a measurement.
{"formula": "KNaMnSi4O10", "space_group": "P-1", "property": "infrared spectrum", "method": {"name": "r²SCAN+U (U = 1.7 eV on Mn), from the harmonic vibrations at Γ and the Born charges, with those charges from Berry phases, and with the electronic permittivity in HSE06", "program": "dft", "known_error": "In our tests of r²SCAN on 200 measured infrared and Raman lines of 41 crystals, half of the frequencies were within 1.6% and nine in ten within 7%, soft ones worst, but no intensity was compared with a measurement; none of those tests was on a magnet."}, "notes": ["In our tests HSE06's electronic permittivity was 5% below the measured one in MnO, and 7 to 25% below PBEsol+U's in four oxides.", "By symmetry, the optical modes are 51Ag, seen in Raman spectra alone; and 48Au, seen in infrared spectra alone.", "Only a few kinds of bond are examined in naming a mode's motion, so it may also stretch others.", "The lines are at their harmonic, transverse frequencies. Stability away from Γ wasn't calculated. Intensities are areas, averaged over directions and for a mole of the formula as it's written. A relative one has the largest as 100, and is null where symmetry forbids the line. Only the main shares of the kinetic energy are given.", "The remaining notes are on the crystal's structure and ground state.", "In our tests on oxides of divalent Mn or Ni, the gap in r²SCAN with a U was mostly too narrow, by up to 1.8 eV.", "r²SCAN+U can choose the wrong magnetic order, or give one to a crystal that really has none."], "structure": {"cell": {"a": 7, "b": 8.171, "c": 9.989, "alpha": 105.76, "beta": 99.28, "gamma": 114.69}, "sites": [["K", "2i", 0.1652, 0.2982, 0.491], ["Na", "2i", 0.1604, 0.6257, 0.9105], ["Mn", "2i", 0.3399, 0.3936, 0.0912], ["Si", "2i", 0.0633, 0.8619, 0.2323], ["Si", "2i", 0.2929, 0.677, 0.3695], ["Si", "2i", 0.3686, 0.1347, 0.7684], ["Si", "2i", 0.4622, 0.796, 0.7127], ["O", "2i", 0.0341, 0.2859, 0.9327], ["O", "2i", 0.109, 0.0753, 0.7065], ["O", "2i", 0.1258, 0.7661, 0.3452], ["O", "2i", 0.1939, 0.4619, 0.2561], ["O", "2i", 0.2775, 0.0712, 0.2678], ["O", "2i", 0.328, 0.6838, 0.5367], ["O", "2i", 0.3688, 0.941, 0.784], ["O", "2i", 0.4205, 0.6352, 0.7806], ["O", "2i", 0.4653, 0.1725, 0.6346], ["O", "2i", 0.4996, 0.3216, 0.9167]], "relaxed_in": "r²SCAN+U (U = 1.7 eV on Mn)", "starting_structure": "a measured one from the Crystallography Open Database"}, "values": {"infrared_active_lines": 48, "strongest_line_cm-1": 984, "its_intensity_km_per_mol": 1731, "total_intensity_km_per_mol": 10714, "highest_polar_longitudinal_frequency_cm-1": 1181, "lines": [{"frequency_cm-1": 53, "symmetry": "Ag", "relative_intensity": null, "raman_active": true, "kinetic_energy": "O 62%, Si 28%"}, {"frequency_cm-1": 64, "symmetry": "Ag", "relative_intensity": null, "raman_active": true, "kinetic_energy": "O 65%, Si 20%"}, {"frequency_cm-1": 67, "symmetry": "Ag", "relative_intensity": null, "raman_active": true, "kinetic_energy": "K 49%, O 33%"}, {"frequency_cm-1": 71, "symmetry": "Au", "relative_intensity": 1, "raman_active": false, "kinetic_energy": "K 49%, O 40%"}, {"frequency_cm-1": 83, "symmetry": "Ag", "relative_intensity": null, "raman_active": true, "kinetic_energy": "K 66%, O 20%"}, {"frequency_cm-1": 89, "symmetry": "Au", "relative_intensity": 3, "raman_active": false, "kinetic_energy": "K 60%, O 32%"}, {"frequency_cm-1": 95, "symmetry": "Ag", "relative_intensity": null, "raman_active": true, "kinetic_energy": "O 55%, K 23%"}, {"frequency_cm-1": 105, "symmetry": "Au", "relative_intensity": 0, "raman_active": false, "kinetic_energy": "O 55%, Na 21%, Mn 17%"}, {"frequency_cm-1": 105, "symmetry": "Ag", "relative_intensity": null, "raman_active": true, "kinetic_energy": "Na 53%, O 23%"}, {"frequency_cm-1": 107, "symmetry": "Au", "relative_intensity": 3, "raman_active": false, "kinetic_energy": "Na 58%, O 31%"}, {"frequency_cm-1": 125, "symmetry": "Ag", "relative_intensity": null, "raman_active": true, "kinetic_energy": "K 34%, O 32%"}, {"frequency_cm-1": 125, "symmetry": "Au", "relative_intensity": 0, "raman_active": false, "kinetic_energy": "K 54%, O 31%"}, {"frequency_cm-1": 126, "symmetry": "Au", "relative_intensity": 0, "raman_active": false, "kinetic_energy": "O 54%"}, {"frequency_cm-1": 127, "symmetry": "Ag", "relative_intensity": null, "raman_active": true, "kinetic_energy": "O 37%, Na 31%, K 18%"}, {"frequency_cm-1": 133, "symmetry": "Ag", "relative_intensity": null, "raman_active": true, "kinetic_energy": "O 42%, K 28%"}, {"frequency_cm-1": 144, "symmetry": "Au", "relative_intensity": 3, "raman_active": false, "kinetic_energy": "K 28%, O 24%, Mn 21%"}, {"frequency_cm-1": 146, "symmetry": "Au", "relative_intensity": 0, "raman_active": false, "kinetic_energy": "Na 27%, Mn 25%, O 24%"}, {"frequency_cm-1": 150, "symmetry": "Ag", "relative_intensity": null, "raman_active": true, "kinetic_energy": "Na 33%, O 26%, K 22%"}, {"frequency_cm-1": 158, "symmetry": "Ag", "relative_intensity": null, "raman_active": true, "kinetic_energy": "Na 30%, Mn 26%, K 21%"}, {"frequency_cm-1": 161, "symmetry": "Au", "relative_intensity": 4, "raman_active": false, "kinetic_energy": "O 38%, K 25%, Mn 21%"}, {"frequency_cm-1": 165, "symmetry": "Ag", "relative_intensity": null, "raman_active": true, "kinetic_energy": "O 50%, Mn 16%, Si 16%"}, {"frequency_cm-1": 168, "symmetry": "Ag", "relative_intensity": null, "raman_active": true, "kinetic_energy": "Mn 62%, O 22%"}, {"frequency_cm-1": 172, "symmetry": "Au", "relative_intensity": 1, "raman_active": false, "kinetic_energy": "Na 40%, O 32%, Mn 16%"}, {"frequency_cm-1": 186, "symmetry": "Au", "relative_intensity": 3, "raman_active": false, "kinetic_energy": "O 60%, Na 21%"}, {"frequency_cm-1": 192, "symmetry": "Ag", "relative_intensity": null, "raman_active": true, "kinetic_energy": "O 59%, Na 17%, Si 17%"}, {"frequency_cm-1": 198, "symmetry": "Ag", "relative_intensity": null, "raman_active": true, "kinetic_energy": "O 39%, Mn 36%, Na 18%"}, {"frequency_cm-1": 207, "symmetry": "Au", "relative_intensity": 4, "raman_active": false, "kinetic_energy": "O 57%, Si 16%"}, {"frequency_cm-1": 208, "symmetry": "Ag", "relative_intensity": null, "raman_active": true, "kinetic_energy": "Na 45%, O 36%"}, {"frequency_cm-1": 214, "symmetry": "Au", "relative_intensity": 1, "raman_active": false, "kinetic_energy": "O 51%, Na 29%"}, {"frequency_cm-1": 222, "symmetry": "Au", "relative_intensity": 4, "raman_active": false, "kinetic_energy": "O 51%, Mn 22%, Na 15%"}, {"frequency_cm-1": 230, "symmetry": "Ag", "relative_intensity": null, "raman_active": true, "kinetic_energy": "O 59%, Si 19%"}, {"frequency_cm-1": 232, "symmetry": "Ag", "relative_intensity": null, "raman_active": true, "kinetic_energy": "O 64%, Si 22%"}, {"frequency_cm-1": 242, "symmetry": "Au", "relative_intensity": 1, "raman_active": false, "kinetic_energy": "O 78%, Si 15%"}, {"frequency_cm-1": 245, "symmetry": "Au", "relative_intensity": 9, "raman_active": false, "kinetic_energy": "O 58%, Mn 17%"}, {"frequency_cm-1": 252, "symmetry": "Au", "relative_intensity": 0, "raman_active": false, "kinetic_energy": "O 81%, Si 16%"}, {"frequency_cm-1": 254, "symmetry": "Ag", "relative_intensity": null, "raman_active": true, "kinetic_energy": "O 82%"}, {"frequency_cm-1": 265, "symmetry": "Ag", "relative_intensity": null, "raman_active": true, "kinetic_energy": "O 66%, Si 20%"}, {"frequency_cm-1": 274, "symmetry": "Ag", "relative_intensity": null, "raman_active": true, "kinetic_energy": "O 81%"}, {"frequency_cm-1": 277, "symmetry": "Au", "relative_intensity": 1, "raman_active": false, "kinetic_energy": "O 89%"}, {"frequency_cm-1": 285, "symmetry": "Ag", "relative_intensity": null, "raman_active": true, "kinetic_energy": "O 85%"}, {"frequency_cm-1": 298, "symmetry": "Au", "relative_intensity": 6, "raman_active": false, "kinetic_energy": "O 55%, Mn 27%, Si 18%"}, {"frequency_cm-1": 322, "symmetry": "Au", "relative_intensity": 1, "raman_active": false, "kinetic_energy": "O 65%, Si 32%"}, {"frequency_cm-1": 322, "symmetry": "Ag", "relative_intensity": null, "raman_active": true, "kinetic_energy": "O 66%, Si 19%"}, {"frequency_cm-1": 326, "symmetry": "Ag", "relative_intensity": null, "raman_active": true, "kinetic_energy": "O 86%"}, {"frequency_cm-1": 339, "symmetry": "Au", "relative_intensity": 0, "raman_active": false, "kinetic_energy": "O 83%, Si 15%"}, {"frequency_cm-1": 347, "symmetry": "Ag", "relative_intensity": null, "raman_active": true, "kinetic_energy": "O 77%, Si 20%"}, {"frequency_cm-1": 349, "symmetry": "Au", "relative_intensity": 4, "raman_active": false, "kinetic_energy": "O 83%"}, {"frequency_cm-1": 364, "symmetry": "Au", "relative_intensity": 5, "raman_active": false, "kinetic_energy": "O 84%, Si 15%"}, {"frequency_cm-1": 368, "symmetry": "Ag", "relative_intensity": null, "raman_active": true, "kinetic_energy": "O 86%"}, {"frequency_cm-1": 384, "symmetry": "Ag", "relative_intensity": null, "raman_active": true, "kinetic_energy": "O 81%, Si 16%"}, {"frequency_cm-1": 401, "symmetry": "Au", "relative_intensity": 6, "raman_active": false, "kinetic_energy": "O 80%, Si 19%"}, {"frequency_cm-1": 409, "symmetry": "Ag", "relative_intensity": null, "raman_active": true, "kinetic_energy": "O 78%, Si 20%"}, {"frequency_cm-1": 411, "symmetry": "Au", "relative_intensity": 5, "raman_active": false, "kinetic_energy": "O 75%, Si 23%"}, {"frequency_cm-1": 415, "symmetry": "Au", "relative_intensity": 30, "raman_active": false, "kinetic_energy": "O 65%, Si 34%"}, {"frequency_cm-1": 417, "symmetry": "Ag", "relative_intensity": null, "raman_active": true, "kinetic_energy": "O 70%, Si 29%"}, {"frequency_cm-1": 418, "symmetry": "Au", "relative_intensity": 5, "raman_active": false, "kinetic_energy": "O 74%, Si 25%"}, {"frequency_cm-1": 434, "symmetry": "Ag", "relative_intensity": null, "raman_active": true, "kinetic_energy": "O 84%"}, {"frequency_cm-1": 441, "symmetry": "Ag", "relative_intensity": null, "raman_active": true, "kinetic_energy": "O 65%, Si 34%"}, {"frequency_cm-1": 451, "symmetry": "Au", "relative_intensity": 17, "raman_active": false, "kinetic_energy": "O 59%, Si 40%"}, {"frequency_cm-1": 454, "symmetry": "Ag", "relative_intensity": null, "raman_active": true, "kinetic_energy": "O 67%, Si 31%"}, {"frequency_cm-1": 460, "symmetry": "Au", "relative_intensity": 7, "raman_active": false, "kinetic_energy": "O 83%, Si 15%"}, {"frequency_cm-1": 474, "symmetry": "Au", "relative_intensity": 8, "raman_active": false, "kinetic_energy": "O 67%, Si 27%"}, {"frequency_cm-1": 483, "symmetry": "Ag", "relative_intensity": null, "raman_active": true, "kinetic_energy": "O 73%, Si 25%"}, {"frequency_cm-1": 486, "symmetry": "Au", "relative_intensity": 3, "raman_active": false, "kinetic_energy": "O 82%, Si 18%"}, {"frequency_cm-1": 500, "symmetry": "Ag", "relative_intensity": null, "raman_active": true, "kinetic_energy": "O 72%, Si 25%"}, {"frequency_cm-1": 514, "symmetry": "Ag", "relative_intensity": null, "raman_active": true, "kinetic_energy": "O 89%"}, {"frequency_cm-1": 519, "symmetry": "Au", "relative_intensity": 11, "raman_active": false, "kinetic_energy": "O 86%"}, {"frequency_cm-1": 585, "symmetry": "Au", "relative_intensity": 19, "raman_active": false, "kinetic_energy": "O 53%, Si 46%"}, {"frequency_cm-1": 593, "symmetry": "Ag", "relative_intensity": null, "raman_active": true, "kinetic_energy": "O 59%, Si 41%"}, {"frequency_cm-1": 624, "symmetry": "Au", "relative_intensity": 4, "raman_active": false, "kinetic_energy": "O 64%, Si 35%"}, {"frequency_cm-1": 666, "symmetry": "Ag", "relative_intensity": null, "raman_active": true, "kinetic_energy": "Si 61%, O 39%"}, {"frequency_cm-1": 677, "symmetry": "Ag", "relative_intensity": null, "raman_active": true, "kinetic_energy": "Si 51%, O 49%"}, {"frequency_cm-1": 685, "symmetry": "Au", "relative_intensity": 14, "raman_active": false, "kinetic_energy": "Si 56%, O 44%"}, {"frequency_cm-1": 704, "symmetry": "Ag", "relative_intensity": null, "raman_active": true, "kinetic_energy": "Si 55%, O 44%"}, {"frequency_cm-1": 736, "symmetry": "Au", "relative_intensity": 6, "raman_active": false, "kinetic_energy": "Si 71%, O 29%"}, {"frequency_cm-1": 758, "symmetry": "Au", "relative_intensity": 4, "raman_active": false, "kinetic_energy": "Si 82%, O 18%", "motion": "stretches Si–O"}, {"frequency_cm-1": 779, "symmetry": "Ag", "relative_intensity": null, "raman_active": true, "kinetic_energy": "Si 81%, O 19%", "motion": "stretches Si–O"}, {"frequency_cm-1": 787, "symmetry": "Au", "relative_intensity": 4, "raman_active": false, "kinetic_energy": "Si 76%, O 24%", "motion": "stretches Si–O"}, {"frequency_cm-1": 792, "symmetry": "Ag", "relative_intensity": null, "raman_active": true, "kinetic_energy": "Si 74%, O 26%", "motion": "stretches Si–O"}, {"frequency_cm-1": 984, "symmetry": "Ag", "relative_intensity": null, "raman_active": true, "kinetic_energy": "O 76%, Si 24%", "motion": "stretches Si–O"}, {"frequency_cm-1": 984, "symmetry": "Au", "relative_intensity": 100, "raman_active": false, "kinetic_energy": "O 76%, Si 24%", "motion": "stretches Si–O"}, {"frequency_cm-1": 996, "symmetry": "Au", "relative_intensity": 14, "raman_active": false, "kinetic_energy": "O 63%, Si 37%", "motion": "stretches Si–O"}, {"frequency_cm-1": 996, "symmetry": "Ag", "relative_intensity": null, "raman_active": true, "kinetic_energy": "O 70%, Si 30%", "motion": "stretches Si–O"}, {"frequency_cm-1": 1004, "symmetry": "Ag", "relative_intensity": null, "raman_active": true, "kinetic_energy": "O 70%, Si 30%", "motion": "stretches Si–O"}, {"frequency_cm-1": 1009, "symmetry": "Au", "relative_intensity": 40, "raman_active": false, "kinetic_energy": "O 76%, Si 24%", "motion": "stretches Si–O"}, {"frequency_cm-1": 1015, "symmetry": "Ag", "relative_intensity": null, "raman_active": true, "kinetic_energy": "O 74%, Si 26%", "motion": "stretches Si–O"}, {"frequency_cm-1": 1018, "symmetry": "Ag", "relative_intensity": null, "raman_active": true, "kinetic_energy": "O 63%, Si 37%", "motion": "stretches Si–O"}, {"frequency_cm-1": 1019, "symmetry": "Au", "relative_intensity": 78, "raman_active": false, "kinetic_energy": "O 70%, Si 30%", "motion": "stretches Si–O"}, {"frequency_cm-1": 1030, "symmetry": "Au", "relative_intensity": 49, "raman_active": false, "kinetic_energy": "O 65%, Si 35%", "motion": "stretches Si–O"}, {"frequency_cm-1": 1035, "symmetry": "Ag", "relative_intensity": null, "raman_active": true, "kinetic_energy": "O 64%, Si 36%", "motion": "stretches Si–O"}, {"frequency_cm-1": 1037, "symmetry": "Au", "relative_intensity": 58, "raman_active": false, "kinetic_energy": "O 62%, Si 38%", "motion": "stretches Si–O"}, {"frequency_cm-1": 1077, "symmetry": "Au", "relative_intensity": 8, "raman_active": false, "kinetic_energy": "O 70%, Si 30%", "motion": "stretches Si–O"}, {"frequency_cm-1": 1080, "symmetry": "Au", "relative_intensity": 46, "raman_active": false, "kinetic_energy": "O 78%, Si 22%", "motion": "stretches Si–O"}, {"frequency_cm-1": 1091, "symmetry": "Ag", "relative_intensity": null, "raman_active": true, "kinetic_energy": "O 78%, Si 22%", "motion": "stretches Si–O"}, {"frequency_cm-1": 1104, "symmetry": "Ag", "relative_intensity": null, "raman_active": true, "kinetic_energy": "O 80%, Si 20%", "motion": "stretches Si–O"}, {"frequency_cm-1": 1108, "symmetry": "Au", "relative_intensity": 7, "raman_active": false, "kinetic_energy": "O 80%, Si 20%", "motion": "stretches Si–O"}, {"frequency_cm-1": 1109, "symmetry": "Ag", "relative_intensity": null, "raman_active": true, "kinetic_energy": "O 61%, Si 39%", "motion": "stretches Si–O"}, {"frequency_cm-1": 1129, "symmetry": "Ag", "relative_intensity": null, "raman_active": true, "kinetic_energy": "O 80%, Si 20%", "motion": "stretches Si–O"}, {"frequency_cm-1": 1138, "symmetry": "Au", "relative_intensity": 17, "raman_active": false, "kinetic_energy": "O 77%, Si 23%", "motion": "stretches Si–O"}]}, "ground_state": {"method": "r²SCAN+U", "program": "dft", "energy_above_hull_meV_per_atom": 0, "magnetic_order": "antiferromagnetic"}, "notes_on_the_results": {"notes": ["The Born charges, as means over directions and each element's atoms, are 1.21 for K, 1.08 for Na, 2.16 for Mn, 3.12 for Si and −1.69 for O. A line's dipole needn't follow from the mean Born charges, since their principal values run from 1.71 to 2.47 for Mn and from −3.09 to −0.96 for O."]}, "run_times": {"this_property": ["r²SCAN+U finite-difference Γ-point phonons with their ground state (34 atoms, 24 k-points, spin-polarised): 30 min on 16 vCPUs (AMD EPYC).", "r²SCAN+U single point with Berry-phase polarisation, 103 runs (34 atoms, 36 k-points, spin-polarised): 15 to 68 s each on 16 vCPUs, summing to 67 min.", "HSE06 single point (34 atoms, 8 k-points, spin-polarised): 83 s on 16 vCPUs (Intel Xeon).", "HSE06 DFPT permittivity and Born charges with their ground state (34 atoms, 8 k-points, further k-points of its own for the field's response, spin-polarised): 13 min on 32 vCPUs (Intel Xeon).", "Together these used 33 vCPU-hours."]}}